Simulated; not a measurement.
{"fragment": "Ru(tmm)(CO)3", "formula": "RuC7H6O3", "covered_by": "tmm*, 3 in the cell, or 1.9 a nm²", "abbreviations": {"tmm": "trimethylenemethane, C4H6"}, "face": "Ru(0001)", "about": "Part of a network of reactions for the thermal atomic layer deposition of Ru on itself. The slab was cut from the crystal at rev-vdW-DF2's lattice (a = 2.711, c = 4.276 Å), and is 6.4 Å thick, with its lowest 50% of atoms held. In rev-vdW-DF2's tests of this slab with Cl, CO and an adatom, a finer k-mesh than the energies' moved an energy of adsorption by up to 0.01 eV (0.5%), a wider cell (where the site was the same) by 0.01 eV (0.6%), and more held layers by 0.07 eV (3.3%), where the percentages are of those energies' mean size.", "method": "Plane-wave PAW DFT in our DFT code. rev-vdW-DF2 made the structures and vibrations, from starts that learned potentials proposed, and r²SCAN+rVV10, optB88-vdW and RPBE are single points on those structures. optB88-vdW is close kin to rev-vdW-DF2, so their agreement shows little. RPBE has no dispersion, so it binds large fragments too weakly, to the slab and to each other. A star marks what is adsorbed. Energies are electronic, with no zero-point energy unless they say so. PET-MAD ran with D3 dispersion. The slab is Ru100, with its lowest 50 atoms held, in a cell of 1.59 nm² by 25 Å, with a dipole correction. Its k-mesh is 2×2 shifted for structures and 3×3 shifted for energies, which are extrapolated from a Gaussian smearing of 0.2 eV. Each energy had a search for lower electronic states. rev-vdW-DF2's also tested for a magnet, and the other methods have spin only where it found one. In a bond or a structure the slab's atoms are marked (s) and the layer's (l), and z is from the slab's highest atom under the layer alone. Atoms count as bonded within 1.22 times the sum of their covalent radii plus 0.1 Å, and hollows of different stacking aren't told apart. Wavenumbers are with the slab held still, so by the reduced mass the stretch of a bond to one of its atoms is too low, by up to about half where that atom is much the lighter. The layer is held still too, so the stretch of a heavy atom's bond to one of its light atoms can be several times too low. The layer's copies are spectators, and whatever the equation names is added to them. Every structure has that same count, which stay whole on the slab but are arranged anew, and its energy is taken against the layer alone, as its own search arranged it, which needn't be the lowest way. What is added can squeeze the spectators into the rest of a small cell, which can cost more than on a wide face at this coverage. Only a metal atom that is added, bare or in a complex, may bond to spectators, and not if one of its ligands is their like. Any other bond to one counts as another species, and so as another step. Whether such a layer would form, or last at a process's temperature, isn't tested here.", "the_layer_alone_in_rev-vdW-DF2": {"copies_by_their_bonds": {"C to 1 Ru (×3)": 3}}, "known_errors": ["Against 9 binding energies of H, O and small molecules on Ru, Rh and Ir, derived from measurements, the mean absolute error was 0.33 eV (29% of the mean size) in rev-vdW-DF2, 0.49 (43%) in r²SCAN+rVV10, 0.33 (29%) in optB88-vdW and 0.29 (25%) in RPBE. In rev-vdW-DF2, all of them were too strong. RPBE's error is mostly that of NH₃ and two alkanes, which it binds too weakly or not at all. In rev-vdW-DF2, 7 differences between them of over 0.2 eV (0.61 on average) were 25% off, and 100% had the right sign. So rev-vdW-DF2 missed our pass mark (0.2 eV and 25%, with differences under 50% off and 85% right in sign). Trends between faces are barely tested. No measured case had a halogen, a precursor or a large ligand, or was on Mo or a compound.", "In all 26 whole reactions that were checked against tabulated enthalpies (of metal halides, carbonyls and RuO₄), all four methods put the way from the gaseous precursor to the film too far uphill, by a mean 1.6 to 1.9 eV a molecule (47% to 57% of the mean size). Their spread doesn't show this error, and how it's shared among the steps is unknown.", "That check is of clean faces. Among spectators only two values were checked, water's binding among O on Ru and CO's barrier to burning among O on Rh (with 0.44 of a layer, against the measured 0.5), and the mean absolute error was 0.18 eV (20% of the mean size) in rev-vdW-DF2, 0.33 (37%) in r²SCAN+rVV10, 0.18 (21%) in optB88-vdW and 0.27 (30%) in RPBE. These are too few for a pass.", "A lower arrangement may exist. A fragment that is no step's reactant has seldom had such a start.", "Of 161 random states and tops on covered faces, a search twice as long from another seed found one lower by over 0.1 eV for 29 (18%), by 1.12 eV at most, and only a higher one for 25. It found one for 1 of the 2 that had none.", "In 14 random cases with no spin in the narrower cells, VASP's r²SCAN+rVV10 gave the saddles' heights over their two ends within 0.008 eV of this program's on average (1.0% of their mean size), and 0.04 eV at worst."], "search": "The learned potential PET-MAD relaxed 56 starts, and then 32 changes to the lowest. The starts brought the free molecule down onto the layer or into a hole in it, or took its poses from the clean face, so a lower form may lie behind a barrier. Another learned potential relaxed the lowest again. DFT relaxed 4 of the proposed structures.", "reaction": "Ru(tmm)(CO)3(g) → Ru(tmm)(CO)3*", "its_energy_eV": {"covered": {"rev-vdW-DF2": -3.2, "r²SCAN+rVV10": -3.79, "optB88-vdW": -3.03, "RPBE": -0.15, "range": "3.64 eV, 143% of their mean size (0.76 eV without RPBE)", "signs": "agree"}, "clean": {"rev-vdW-DF2": -3.4, "r²SCAN+rVV10": -4.0, "optB88-vdW": -3.22, "RPBE": -1.07}}, "rise_from_the_clean_face_eV": {"rev-vdW-DF2": 0.2, "r²SCAN+rVV10": 0.2, "optB88-vdW": 0.19, "RPBE": 0.92, "range": "0.73 eV, 193% of their mean size (0.01 eV without RPBE)", "signs": "agree"}, "entrance": "PET-MAD pressed the molecule through the layer onto the slab and lifted it off in several ways, and DFT relaxed only the highest point of the lowest one or two, with the height of its centre held and springs that keep its bonds from stretching far, which can raise it. A point whose layer then moved by over 0.8 Å is passed over, so the easiest way in may be lower. It lay 4.1 Å from the slab, and at -0.27 eV against the free molecule in rev-vdW-DF2. So no clear barrier over the gas was seen, but the potential may hide one further in.", "in_rev-vdW-DF2": {"bonded": "Ru to 3 Ru; C to 2 Ru; C to 3 Ru; O to 1 Ru; C to 1 Ru", "bonded_on_the_clean_face": "Ru to 3 Ru; C to 3 Ru; H to 1 Ru; C to 1 Ru (×2)", "bonds_to_the_slab_Å": {"Ru1–Ru(s)": [2.67, 2.7, 2.9], "C9–Ru(s)": [2.17, 2.42], "C14–Ru(s)": [2.04, 2.12, 2.32], "O15–Ru(s)": [2.21], "C16–Ru(s)": [2.01]}, "own_bonds_Å": {"Ru1–C2": 2.2, "Ru1–C5": 2.23, "C2–C5": 1.43, "Ru1–C6": 2.25, "C5–C6": 1.43, "C5–C9": 1.49, "C9–H11": 1.14, "Ru1–C12": 1.89, "C12–O13": 1.16, "Ru1–C14": 2.31, "C14–O15": 1.27, "Ru1–C16": 2.07, "C16–O17": 1.2}, "bader_charge_e": -1.2, "bader_charges_e": {"Ru1": 0.62, "C2": -0.11, "C5": -0.05, "C6": -0.14, "C9": -0.25, "C12": 0.94, "O13": -1.12, "C14": 0.33, "O15": -1.07, "C16": 0.69, "O17": -1.14}, "work_function_eV": {"the_layer_alone": 4.32, "with_it": 4.45}, "wavenumbers_cm-1": "43 56 67 83 84 127 140 169 197 201 214 235 293 331 350 368 376 380 409 414 438 449 461 473 493 522 593 649 717 786 815 871 933 948 988 1072 1151 1236 1299 1319 1330 1427 1444 1681 1965 2526 2707 2972 3029 3088 3110", "to_the_nearest_spectators_Å": ["H11–H(l) 2.19", "O15–H(l) 2.26", "O15–H(l) 2.34"], "structure_Å": "Ru1 0.00 0.00 2.24; C2 0.88 1.59 3.48; H3 0.78 1.30 4.52; H4 1.87 1.95 3.20; C5 -0.26 2.14 2.81; C6 -1.48 1.45 3.11; H7 -1.68 1.15 4.14; H8 -2.38 1.69 2.52; C9 -0.15 3.23 1.80; H10 0.74 3.87 2.05; H11 -1.06 3.91 1.92; C12 -0.11 -1.11 3.76; O13 -0.17 -1.79 4.69; C14 -1.23 -1.77 1.41; O15 -2.11 -2.41 2.05; C16 1.99 -0.50 1.96; O17 2.97 -0.66 2.63; Ru(s) -1.37 -0.36 -0.05; Ru(s) 1.42 -0.46 0.03; Ru(s) -0.01 1.93 0.07; Ru(s) -1.36 4.21 -0.06; Ru(s) 0.02 -2.76 0.02; Ru(s) -2.72 -2.79 -0.04; H(l) -1.77 5.89 2.53; H(l) -3.55 -0.74 2.56; H(l) -1.36 -4.56 2.58"}, "doubts": ["Some of these results are doubtful; see the notes after them."], "notes_on_the_results": {"doubts": ["In rev-vdW-DF2 1 of 5 starts of Ru(tmm)(CO)3* on the clean face didn't stay as they were. The lowest of those became Ru(tmm)(CO)2* + CO*, 0.20 eV below the given state, which may be short-lived."]}, "run_times": ["a search for a fragment's layers with the learned potential PET-MAD (180 atoms): 4,801 s on 16 vCPUs (Intel Xeon).", "anneals by molecular dynamics, and relaxations with a learned potential, and not DFT (130 atoms): 103 s on one shared H100.", "relaxations with a learned potential, and not DFT, 2 runs (130 to 147 atoms): 1 to 4 s each on one shared H100.", "rev-vdW-DF2 relaxation of a slab in our DFT code, 8 runs (130 to 147 atoms): 121 to 1,333 s each on 16 vCPUs (AMD EPYC, Intel Xeon).", "rev-vdW-DF2 single point on a slab in our DFT code, with a search for lower electronic states, 4 runs (130 to 147 atoms): 81 to 954 s each on 16 vCPUs (AMD EPYC, Intel Xeon).", "a search for a fragment's poses with the learned potential PET-MAD (117 atoms): 906 s on 16 vCPUs (AMD EPYC).", "a search for a fragment's poses among spectators with the learned potential PET-MAD (147 atoms): 1,810 s on 16 vCPUs (Intel Xeon).", "r²SCAN+rVV10 single point on a slab in our DFT code, with a search for lower electronic states, 4 runs (130 to 147 atoms): 422 to 1,021 s each on 16 vCPUs (AMD EPYC, Intel Xeon).", "optB88-vdW single point on a slab in our DFT code, with a search for lower electronic states, 4 runs (130 to 147 atoms): 124 to 267 s each on 16 vCPUs (AMD EPYC, Intel Xeon).", "RPBE single point on a slab in our DFT code, with a search for lower electronic states, 4 runs (130 to 147 atoms): 116 to 169 s each on 16 vCPUs (AMD EPYC, Intel Xeon).", "rev-vdW-DF2 force constants of an adsorbate by finite differences in our DFT code, 3 runs (147 atoms): 1,630 to 2,244 s each on 16 vCPUs (AMD EPYC, Intel Xeon).", "rev-vdW-DF2 relaxation with a molecule's height held in our DFT code, with the learned potential PET-MAD choosing the steps, 2 runs (147 atoms): 580 to 670 s each on 16 vCPUs (AMD EPYC, Intel Xeon).", "a run of our DFT code that needed more memory, 2 runs (130 to 147 atoms): 394 to 405 s each on 16 vCPUs (AMD EPYC).", "rev-vdW-DF2 single point on a slab in our DFT code, with a search for lower electronic states, 2 runs (130 to 147 atoms): 823 to 1,776 s each on 32 vCPUs (Intel Xeon)."]}